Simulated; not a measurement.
{"property": "segregation of a dopant, solute or vacancy to a planar fault", "host": "Ti", "host_structure": "hcp", "fault": "I2 stacking fault on (0 0 0 1)", "guest": "Ni on a site of Ti", "series": ["Guests on sites of Ti at the I2 stacking fault on (0 0 0 1) in hcp Ti"], "definition": "A segregation energy is that of the cell with the guest at a site, less that with it at the reference, 10.5 Å from the fault's middle. A negative one means that the fault binds the guest.", "method": "r²SCAN, with plane waves and PAW, in a fixed periodic cell of 120 sites, in which the faults lie 23 Å apart and the guest 10.2 Å from its images. The learned potential PET-MAD, which knows no charge, relaxed 15 starts, with the guest or its neighbours pushed off each site. r²SCAN relaxed every atom, from each ideal site, keeping each start's symmetry. The plane waves faded out smoothly about a cutoff of 480 eV, with Gaussian smearing of 0.2 eV, and energies are taken to zero width. It was relaxed on 3×3×1 k-points, and its energy is on 6×6×2. The DFT code's search for lower electronic states ran on each final structure, on the coarser mesh, and included magnetic ones. PBEsol and RPBE repeated the main sites as single points on r²SCAN's structures, at 360 and 360 eV. The structures were scaled by 0.989 for PBEsol and 1.011 for RPBE, which brings the pure host to that functional's own volume. There is no spin–orbit coupling, and no vibration or temperature. Neighbours are listed out to 3.51 Å, or to 1.22 times the nearest one's distance if that is more.", "known_errors": "No segregation energy has been checked directly. The changes that they imply in an intrinsic fault's energy missed their check against four measured alloys of Cu and Ag, with 5 to 10% of solute: all fell, as measured, but the median error was 75% (8 mJ/m²), and the three of Cu fell too far. Wider or longer cells, or denser k-meshes, moved the energies of ten substitutional solutes in nonmagnetic elemental metals by 0.005 eV (5%) on average, and at most by 0.02. Larger cells weren't tried in compounds. A search with three times the starts and no symmetry changed one of 13 cases drawn at random, none of them an interstitial, by over 0.01 eV. That was Ni in TiN, by 0.06, which can leave its site in several directions. A metal's expansion is an estimate, corrected by the finer mesh's stress and a guessed stiffness, and can differ by 0.05 Å from its relaxed structure's.", "doubts": ["Some of these results are doubtful; see the notes after them."], "segregation_energy_on_the_site_nearest_the_fault's_middle_eV": {"r2SCAN": -0.094, "PBEsol": -0.046, "RPBE": -0.07}, "agreement": "The methods agree on the sign. They span 0.048, or 69% of their mean size.", "lowest_site_near_the_fault": {"height_ang": -3.51, "segregation_energy_eV": {"r2SCAN": -0.185, "PBEsol": -0.173, "RPBE": -0.145}}, "sites": [{"height_ang": -1.17, "segregation_energy_eV": {"r2SCAN": -0.094, "PBEsol": -0.046, "RPBE": -0.07}, "r2SCAN": {"without_the_guest": {"stacking": "cubic", "neighbours_ang": "3 Ti at 2.888, 3 Ti at 2.895, 6 Ti at 2.936"}, "neighbours_ang": "3 Ti at 2.813, 2 Ti at 2.839, 1 Ti at 2.855, 2 Ti at 2.912, 4 Ti at 2.917", "move_off_the_site_ang": 0.01, "moment_muB": -0.02, "segregation_on_the_coarser_mesh_eV": -0.064}}, {"height_ang": -3.51, "segregation_energy_eV": {"r2SCAN": -0.185, "PBEsol": -0.173, "RPBE": -0.145}, "r2SCAN": {"without_the_guest": {"stacking": "hexagonal", "neighbours_ang": "3 Ti at 2.883, 3 Ti at 2.888, 6 Ti at 2.936"}, "neighbours_ang": "2 Ti at 2.742, 1 Ti at 2.760, 2 Ti at 2.797, 1 Ti at 2.808, 2 Ti at 2.922, 4 Ti at 2.936", "move_off_the_site_ang": 0.04, "segregation_on_the_coarser_mesh_eV": -0.171}}, {"height_ang": -5.84, "segregation_energy_eV": {"r2SCAN": -0.023}, "r2SCAN": {"without_the_guest": {"stacking": "hexagonal", "neighbours_ang": "3 Ti at 2.868, 3 Ti at 2.883, 6 Ti at 2.936"}, "neighbours_ang": "3 Ti at 2.777, 3 Ti at 2.781, 6 Ti at 2.917", "move_off_the_site_ang": 0.01, "segregation_on_the_coarser_mesh_eV": -0.023}}, {"height_ang": -8.16, "segregation_energy_eV": {"r2SCAN": 0.002}, "r2SCAN": {"without_the_guest": {"stacking": "hexagonal", "neighbours_ang": "3 Ti at 2.868, 3 Ti at 2.876, 6 Ti at 2.936"}, "neighbours_ang": "3 Ti at 2.774, 3 Ti at 2.783, 6 Ti at 2.912", "move_off_the_site_ang": 0.0, "segregation_on_the_coarser_mesh_eV": 0.006}}, {"height_ang": -10.48, "role": "the reference", "stands_at_eV": 0.0, "r2SCAN": {"without_the_guest": {"stacking": "hexagonal", "neighbours_ang": "3 Ti at 2.871, 3 Ti at 2.876, 6 Ti at 2.936"}, "neighbours_ang": "3 Ti at 2.777, 3 Ti at 2.783, 6 Ti at 2.911", "move_off_the_site_ang": 0.01}}], "change_in_the_fault's_energy_for_each_percent_of_those_sites_mJ_per_m2": {"about": "It's an estimate for dilute guests spread at random, with no segregation. One part sums the energies on the 6 atomic planes of Ti nearest the fault, and is uncertain by about 0.6, from the reference alone. The other is from the fault's own stress, as each per cent changes the lattice by −0.164%, taken as alike along all axes.", "r2SCAN": -14.2, "its_parts": {"from_the_sites": -12.9, "from_the_lattice": -1.3}}, "relaxation_volume_at_the_reference_from_the_cell's_pressure_r2SCAN_ang3": -8.6, "clean_fault_r2SCAN": {"energy_mJ_per_m2": 343, "expansion_along_the_normal_ang": 0.08, "volume_for_each_site_ang3": 17.38}, "perfect_crystal_r2SCAN": {"space_group": "P6_3/mmc (194)", "unstrained_cell_to_which_the_indices_refer": {"a_ang": 2.936, "b_ang": 2.936, "c_ang": 4.639, "alpha": 90.0, "beta": 90.0, "gamma": 120.0}, "bulk_modulus_at_fixed_shape_and_sites_GPa": 117}, "structures_r2SCAN": {"about": "The atoms are those nearest the guest, in Å from it, with z along the fault's normal.", "cell_ang": [[8.808, -5.085, 0.0], [0.0, 10.17, 0.0], [-1.468, -0.848, 23.278]], "at_a_height_of_-1.17_ang": ["Ni 0.000 0.000 0.000", "Ti -1.403 -0.810 -2.299", "Ti 1.411 -0.809 -2.297", "Ti 0.004 1.626 -2.297", "Ti 0.008 -1.665 2.299", "Ti -1.438 0.840 2.299", "Ti 1.461 0.843 2.304", "Ti -1.456 -2.522 -0.016", "Ti -2.912 0.000 -0.016", "Ti 1.464 -2.523 -0.014", "Ti -1.453 2.529 -0.014", "Ti 1.459 2.526 -0.015", "Ti 2.918 0.001 -0.015", "Ti 0.003 -3.437 -2.356", "Ti -2.975 1.721 -2.356", "Ti 2.983 1.722 -2.355", "Ti -2.973 -1.717 2.379", "Ti 2.998 -1.720 2.382", "Ti 0.010 3.456 2.382", "Ti 0.004 0.003 -4.621", "Ti -1.450 -0.837 4.632", "Ti 1.472 -0.838 4.631", "Ti 0.011 1.693 4.631", "Ti -1.467 -4.187 2.334", "Ti -4.359 0.823 2.334", "Ti 1.491 -4.187 2.338", "Ti -2.880 3.385 2.338", "Ti 2.943 -3.364 -2.311", "Ti -1.442 4.231 -2.311", "Ti 4.390 -0.860 -2.311"], "at_the_reference": ["Ni 0.000 0.000 0.000", "Ti 1.421 -0.820 2.240", "Ti 0.000 1.640 2.240", "Ti -1.421 -0.820 2.242", "Ti 1.418 -0.819 -2.249", "Ti 0.000 1.638 -2.249", "Ti -1.419 -0.819 -2.251", "Ti -1.397 -2.552 -0.009", "Ti -2.909 0.067 -0.009", "Ti 1.513 2.488 -0.009", "Ti 2.911 0.066 -0.009", "Ti 1.399 -2.554 -0.009", "Ti -1.512 2.488 -0.009", "Ti 2.973 1.717 2.326", "Ti 0.000 -3.432 2.327", "Ti -2.973 1.716 2.327", "Ti 2.974 1.717 -2.338", "Ti 0.000 -3.433 -2.339", "Ti -2.973 1.717 -2.339", "Ti 0.000 0.000 4.545", "Ti 0.001 0.000 -4.566", "Ti -4.383 -0.836 2.300", "Ti -2.915 -3.378 2.300", "Ti 2.916 -3.378 2.300", "Ti -1.467 4.214 2.300", "Ti 2.916 -3.377 -2.311", "Ti 4.383 -0.837 -2.310", "Ti -1.467 4.214 -2.311", "Ti 1.467 4.214 -2.310", "Ti -4.364 -2.520 -0.008"]}, "notes_on_the_results": {"doubts": ["r²SCAN gave the host's atoms moments of up to 0.42 μB, though it isn't a magnet. It tends to overstate metals' magnetism."]}, "run_times": ["r²SCAN relaxation of the perfect crystal, in the DFT code (2 atoms): 17 s on 8 vCPUs (AMD EPYC).", "r²SCAN relaxation of a fault, with single points of it and of the perfect crystal, in the DFT code (10 atoms): 127 s on 16 vCPUs (AMD EPYC).", "a search of a guest's sites and forms on the learned potential PET-MAD (120 atoms): 65 s on 16 vCPUs (AMD EPYC).", "r²SCAN runs of the wide cell without a guest, in the DFT code, 2 runs (120 atoms): 107 to 194 s each on 16 vCPUs (AMD EPYC, AMD EPYC 9755).", "r²SCAN relaxation and single point of a guest at one site, in the DFT code, 5 runs (120 atoms): 1,056 to 8,952 s each on 32 vCPUs (AMD EPYC, AMD EPYC 9755, Intel Xeon).", "PBEsol search for the perfect crystal's volume, in the DFT code (2 atoms): 5 s on 8 vCPUs (AMD EPYC).", "PBEsol single points on r²SCAN's structures, in the DFT code, 3 runs (120 atoms): 585 to 1,745 s each on 16 vCPUs (AMD EPYC 9755, Intel Xeon).", "RPBE search for the perfect crystal's volume, in the DFT code (2 atoms): 7 s on 8 vCPUs (AMD EPYC).", "RPBE single points on r²SCAN's structures, in the DFT code, 3 runs (120 atoms): 519 to 1,784 s each on 16 vCPUs (AMD EPYC, Intel Xeon)."]}